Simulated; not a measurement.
{"formula": "Ti2CrGe6", "space_group": "C222", "property": "orbital make-up of the electronic states", "method": {"name": "r²SCAN, with Löwdin's projections of the states", "program": "our DFT code", "known_error": "In our tests on 61 crystals, our DFT code and VASP agreed within 0.05 eV on a centre and 1 point on a share nine times in ten, but another choice of orbitals often changes a share by 10 to 60% of itself, and typically moves a centre by 0.1 eV, or by 0.3 for an early metal's d and 0.7 for a metal's p."}, "notes": ["Our DFT code projects the states on free atoms' orbitals, made orthogonal by Löwdin's method, and our own script averages over energy, so counts and shares are approximate.", "A shell's centre is the mean energy of the middle 80% of its filled states, over all its element's atoms, and its marks are the means around their 10% and 90% points. Its count includes its share of the bonds, so a formally empty shell has one too.", "Energies are from the Fermi level, and states are counted down to −17 eV. A shell may have gaps between its marks, so its centre is a mean and needn't be a level. Weight in a distant band can pull a mark far out, and the centre too.", "Densities of states are of both spins, and are converged to about 5%, except beside narrow peaks and in dips. Those at the Fermi level are averaged over about 0.1 eV, so beside a steep edge they take in its tail.", "The rest of the states lies in shells that aren't named, such as most elements' outer s, or in no orbital, as between the atoms. Most metals' empty p shells aren't projected on, so their neighbours' counts and shares take in part of that weight.", "The remaining notes are on the crystal's structure and ground state.", "r²SCAN puts the magnetic metals Cr, Fe and Co too low in energy beside many of their compounds, so one that has been made can seem unstable, most of all where that element is among its competing phases.", "r²SCAN can give a metal moments that are too large, or that the real one lacks, and can choose the wrong order."], "structure": {"cell": {"a": 4.876, "b": 8.531, "c": 6.717}, "sites": [["Ti", "4k", 0.25, 0.25, 0.6657], ["Cr", "2a", 0, 0, 0], ["Ge", "4g", 0, 0.3293, 0], ["Ge", "8l", 0.2475, 0.418, 0.3307]], "relaxed_in": "r²SCAN", "starting_structure": "a calculated one from the Alexandria database"}, "values": {"filled_shells": {"Ti 3d": {"electrons_per_atom": 3.1, "centre_eV": -1.75, "lower_mark_eV": -6.0, "upper_mark_eV": -0.4}, "Cr 3d": {"electrons_per_atom": 5.1, "centre_eV": -2.02, "lower_mark_eV": -4.8, "upper_mark_eV": -0.6}, "Ge 4s": {"electrons_per_atom": 1.4, "centre_eV": -8.5, "lower_mark_eV": -12.1, "upper_mark_eV": -2.9}, "Ge 4p": {"electrons_per_atom": 2.7, "centre_eV": -3.96, "lower_mark_eV": -9.6, "upper_mark_eV": -1.1}}, "states_at_the_fermi_level_per_eV_per_atom": 0.31, "mean_states_per_eV_per_atom_in_ranges_from_the_fermi_level": {"−1.5 to 0 eV": 0.61, "−0.3 to 0 eV": 0.35, "0 to 0.3 eV": 0.35, "0 to 1.5 eV": 0.48}, "shares_at_the_fermi_level_percent": {"Ti 3d": 44, "Ge 4p": 25, "Cr 3d": 23, "Ge 4s": 5, "the rest": 3}, "states_at_the_fermi_level_per_eV_per_atom_of_its_element": {"Ti 3d": 0.61, "Cr 3d": 0.63, "Ge 4s": 0.025, "Ge 4p": 0.12}}, "ground_state": {"method": "r²SCAN", "program": "our DFT code", "energy_above_hull_meV_per_atom": 106, "magnetic_order": "antiferromagnetic"}, "notes_on_the_results": {"notes": ["Within 1.5 eV of the Fermi level the density of states, per eV and atom and averaged over about 0.1 eV, is highest (0.85) at −1.05 eV. Within 1.5 eV of the Fermi level it is lowest (0.31) at the Fermi level."]}, "run_times": {"this_property": ["Our DFT code, r²SCAN single point with density of states (18 atoms, 243 k-points, 1,280-point k-mesh for the density of states, spin-polarised): 8.4 min on 16 vCPUs (Intel Xeon)."]}}